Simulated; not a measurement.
{"formula": "HgC4N2H4Cl2", "space_group": "C2/m", "property": "Seebeck coefficient against doping and temperature", "of": {"carriers": "holes"}, "method": {"name": "Boltzmann equation at a constant relaxation time, on HSE06's bands with spin–orbit coupling, as our own script fitted them to its levels and r²SCAN's", "program": "The DFT code and BoltzTraP2 26.3.1", "known_error": "In our only tests with gaps over 1 eV in r²SCAN, on three oxides and TiCoSb, whose gaps reach 2.2 eV, it fell short of all 14 measured coefficients, typically by a third."}, "notes": ["BoltzTraP2 interpolated the bands from 277 k-points that symmetry leaves distinct, and misses further points near the edges by about 1 meV.", "Each mass is that of one parabolic band with as many holes and the same conductivity or Seebeck coefficient.", "The values without an axis are for grains of all orientations side by side. In so low a symmetry the axes are the conductivity's principal ones, which are found anew at each doping and temperature.", "While one sign of carrier conducts, the coefficient depends on how the relaxation time changes with energy, and not on its length. The second set of values has scattering in proportion to the density of states, which in doped crystals missed measurements by more, nearly always falling short, and sometimes had the wrong sign.", "Doping only moves the Fermi level in the static crystal's bands, which is crude at 10²¹ per cm³. Phonon drag and polarons are left out, and whether the crystal can be so doped or so heated isn't calculated.", "The remaining notes are on the crystal's structure and ground state.", "The gap in r²SCAN+rVV10 is typically 20 to 30% too narrow, by our tests."], "caution": "Some of these results are doubtful; see the notes after them.", "values": {"net_doping_per_cm3": [1e+18, 1e+19, 1e+20, 1e+21], "seebeck_coefficient_microvolt_per_K": {"300 K": [648, 450, 261, 112], "600 K": [757, 559, 363, 180], "900 K": [806, 607, 410, 217]}, "seebeck_coefficient_with_scattering_by_density_of_states_microvolt_per_K": {"300 K": [555, 359, 179, 63], "600 K": [680, 482, 289, 126], "900 K": [746, 548, 352, 170]}, "seebeck_coefficient_by_axis_microvolt_per_K": {"best conducting": {"300 K": [658, 461, 271, 110], "600 K": [750, 552, 354, 164], "900 K": [788, 589, 391, 195]}, "second": {"300 K": [630, 433, 243, 101], "600 K": [750, 552, 356, 183], "900 K": [814, 615, 418, 230]}, "third": {"300 K": [654, 457, 269, 158], "600 K": [808, 610, 414, 233], "900 K": [848, 650, 452, 253]}}, "conductivity_over_relaxation_time_1e18_per_ohm_m_s": {"300 K": [0.016, 0.16, 1.6, 14], "600 K": [0.014, 0.14, 1.4, 13], "900 K": [0.013, 0.13, 1.2, 12]}, "conductivity_over_relaxation_time_by_axis_1e18_per_ohm_m_s": {"best conducting": {"300 K": [0.026, 0.26, 2.6, 25], "600 K": [0.023, 0.23, 2.3, 21], "900 K": [0.019, 0.19, 1.9, 18]}, "second": {"300 K": [0.018, 0.18, 1.7, 12], "600 K": [0.014, 0.13, 1.3, 12], "900 K": [0.012, 0.12, 1.2, 12]}, "third": {"300 K": [0.0049, 0.049, 0.47, 4.4], "600 K": [0.0054, 0.054, 0.54, 5.9], "900 K": [0.0061, 0.061, 0.61, 6.4]}}, "fermi_level_below_the_valence_band_top_eV": {"300 K": [-0.12, -0.06, 0.0, 0.1], "600 K": [-0.32, -0.2, -0.07, 0.07], "900 K": [-0.53, -0.35, -0.17, 0.02]}, "conductivity_mass_in_electron_masses": {"300 K": [1.7, 1.7, 1.8, 2.0], "600 K": [2.0, 2.0, 2.0, 2.2], "900 K": [2.2, 2.2, 2.3, 2.4]}, "seebeck_mass_in_electron_masses": {"300 K": [3.3, 3.3, 3.4, 4.1], "600 K": [3.9, 3.9, 3.9, 4.0], "900 K": [3.7, 3.7, 3.7, 3.7]}, "highest_power_factor_over_relaxation_time_1e10_W_per_m_K2_s": {"300 K": 18, "600 K": 42, "900 K": 56}, "doping_at_that_power_factor_per_cm3": {"300 K": 1e+21, "600 K": 1e+21, "900 K": 1e+21}, "seebeck_coefficient_at_that_power_factor_microvolt_per_K": {"300 K": 112, "600 K": 180, "900 K": 217}, "gap_of_these_bands_eV": 3.45}, "structure": {"cell": {"a": 11.702, "b": 7.568, "c": 3.786, "beta": 94.99}, "sites": [["Hg", "2a", 0, 0, 0], ["C", "8j", 0.0904, 0.4083, 0.9047], ["N", "4g", 0, 0.3185, 0], ["H", "8j", 0.1629, 0.3335, 0.8249], ["Cl", "4i", 0.1631, 0, 0.5436]], "relaxed_in": "r²SCAN+rVV10", "starting_structure": "a measured one from the Crystallography Open Database"}, "ground_state": {"method": "r²SCAN+rVV10", "program": "dft", "energy_above_hull_meV_per_atom": 259, "magnetic_order": "none"}, "notes_on_the_results": {"notes": ["The bands are r²SCAN's, corrected by a fit to HSE06's own levels at 60 k-points. Near the edges the fit misses a point that is left out of it by about 7 meV, on average.", "The bands have a gap of 3.45 eV, against a gap of 2.39 eV in r²SCAN with spin–orbit coupling.", "Within 0.3 eV of their top, the valence bands have maxima at Γ (one valley), at the zone-boundary point k = (1, 0, 0) (one valley, 0.02 eV lower), at the zone-boundary point k = (0, 0, 0.5) (one valley, 0.11 eV lower), at Γ (one valley, 0.17 eV lower) and further off at other points. Here k is in the reciprocal axes of the conventional cell. Valleys with a barrier of under 15 meV between them count as one.", "The highest power factor is sought among the dopings of 10¹⁷ to 10²¹ per cm³ that give the coefficient the carriers' own sign, and leave the Fermi level within 0.5 eV of the gap. At 300, 600 and 900 K it is still rising at one of those limits.", "The remaining notes are on the crystal's structure and ground state.", "Its volume ends 6% smaller than in the measured structure from which it began. The calculation leaves out thermal and zero-point expansion.", "Learned potentials relaxed some other structures of this formula and put them higher, and DFT didn't calculate them, so one may still be lower."]}, "run_times": {"this_property": ["r²SCAN single point, 2 runs (13 atoms): 7 s (54 k-points) and 10 s (240 k-points) on 4 vCPUs (AMD EPYC).", "r²SCAN single point with band energies (13 atoms, 54 k-points, bands at 118 k-points): 7 s on 16 vCPUs (AMD EPYC).", "r²SCAN single point with band energies, 2 runs (13 atoms, 54 k-points): 8 s (bands at 22 k-points) and 9 s (bands at 15 k-points) on 4 vCPUs (AMD EPYC).", "r²SCAN+SOC single point with band energies, 4 runs (13 atoms, 54 k-points): from 6 s (bands at 14 k-points) to 40 s (bands at 74 k-points) on 16 vCPUs, summing to 84 s.", "Gaussian-process model of a hybrid's correction to the bands, 3 runs: 1 to 2 s each on 4 vCPUs (AMD EPYC), summing to 4 s.", "HSE06+SOC single point with band energies, 2 runs (13 atoms, 36 k-points, light settings): 39 s (bands at 20 k-points) and 41 s (bands at 26 k-points) on 16 vCPUs (AMD EPYC).", "BoltzTraP2, band interpolation and Boltzmann transport (13 atoms, 6 bands, 277 irreducible k-points): 3 s on 4 vCPUs (AMD EPYC).", "BoltzTraP2, band interpolation and search for valleys (13 atoms, 6 bands, 277 irreducible k-points): 2 s on 4 vCPUs (AMD EPYC).", "Together these used 48 vCPU-minutes."]}}